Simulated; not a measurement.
{"formula": "La3AlS6", "space_group": "Cmc2_1", "property": "orbital make-up of the electronic states", "method": {"name": "r²SCAN+rVV10, with Löwdin's projections of the states", "program": "our DFT code", "known_error": "In our tests on 61 crystals, our DFT code and VASP agreed within 0.05 eV on a centre and 1 point on a share nine times in ten, but another choice of orbitals often changes a share by 10 to 60% of itself, and typically moves a centre by 0.1 eV, or by 0.3 for an early metal's d and 0.7 for a metal's p."}, "notes": ["Our DFT code projects the states on free atoms' orbitals, made orthogonal by Löwdin's method, and our own script averages over energy, so counts and shares are approximate.", "A shell's centre is the mean energy of the middle 80% of its filled states, over all its element's atoms, and its marks are the means around their 10% and 90% points. Its count includes its share of the bonds, so a formally empty shell has one too.", "Energies are from the valence-band top, and states are counted down to −12 eV, or −17 for La 5d, Al 3p and S 3p. A shell may have gaps between its marks, so its centre is a mean and needn't be a level. Weight in a distant band can pull a mark far out, and the centre too.", "The shares of the highest filled and the lowest empty state are means over any states that are degenerate with them. Those within 0.3 eV can differ, since a flatter band nearby can outweigh that state.", "The rest of the states lies in shells that aren't named, such as most elements' outer s, or in no orbital, as between the atoms. Most metals' empty p shells aren't projected on, so their neighbours' counts and shares take in part of that weight.", "The d shell of La is wide enough to take in part of the neighbours' states, so its weight in the filled states can be too high.", "The f shell of La is empty in the free atom, so its count is mixed in from other states, and its weight in the filled states depends much on the projection.", "r²SCAN puts the empty f levels of La too low, so their share of the lowest empty states can be too high.", "The remaining notes are on the crystal's structure and ground state.", "The gap in r²SCAN+rVV10 is typically 20 to 30% too narrow, by our tests."], "structure": {"cell": {"a": 11.137, "b": 13.865, "c": 6.699}, "sites": [["La", "4a", 0, 0.1043, 0], ["La", "8b", 0.1857, 0.3983, 0.07], ["Al", "4a", 0, 0.3037, 0.6166], ["S", "4a", 0, 0.2841, 0.2827], ["S", "4a", 0, 0.4567, 0.744], ["S", "8b", 0.1596, 0.2391, 0.7747], ["S", "8b", 0.1606, 0.0219, 0.2862]], "relaxed_in": "r²SCAN+rVV10", "starting_structure": "a calculated one from the Open Quantum Materials Database"}, "values": {"filled_shells": {"La 5d": {"electrons_per_atom": 1.7, "centre_eV": null, "lower_mark_eV": null, "upper_mark_eV": -1.0}, "La 4f": {"electrons_per_atom": 0.2, "centre_eV": -1.2, "lower_mark_eV": -4.4, "upper_mark_eV": -0.4}, "Al 3p": {"electrons_per_atom": 1.6, "centre_eV": null, "lower_mark_eV": null, "upper_mark_eV": -2.0}, "S 3p": {"electrons_per_atom": 4.7, "centre_eV": -1.78, "lower_mark_eV": -3.6, "upper_mark_eV": -0.6}}, "shares_within_0.3_eV_of_the_valence_band_top_percent": {"S 3p": 84, "La 5d": 8, "La 4f": 5, "the rest": 2}, "shares_within_0.3_eV_of_the_conduction_band_bottom_percent": {"La 5d": 65, "La 4f": 17, "S 3p": 6, "Al 3p": 3, "the rest": 9}, "shares_of_the_highest_filled_state_percent": {"S 3p": 86, "La 4f": 6, "La 5d": 5, "the rest": 2}, "shares_of_the_lowest_empty_state_percent": {"La 5d": 73, "La 4f": 11, "S 3p": 6, "Al 3p": 2, "the rest": 9}}, "ground_state": {"method": "r²SCAN+rVV10", "program": "our DFT code", "energy_above_hull_meV_per_atom": 18, "magnetic_order": "none"}, "notes_on_the_results": {"notes": ["Part of La 5d lies far down, among the s bands, which pull its lower mark down to −11.3 eV, and can pull its centre too, which comes out at −3.09 eV, so neither is given as a value.", "Part of Al 3p lies far down, among the s bands, which pull its lower mark down to −12.3 eV, and can pull its centre too, which comes out at −6.15 eV, so neither is given as a value."]}, "run_times": {"this_property": ["Our DFT code, r²SCAN+rVV10 single point with density of states (20 atoms, 36 k-points, 441-point k-mesh for the density of states): 60 s on 16 vCPUs (AMD EPYC)."]}}